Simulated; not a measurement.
{"formula": "Ba2LaInO5", "space_group": "Cmc2_1", "property": "orbital make-up of the electronic states", "method": {"name": "r²SCAN, with Löwdin's projections of the states", "program": "our DFT code", "known_error": "In our tests on 61 crystals, our DFT code and VASP agreed within 0.05 eV on a centre and 1 point on a share nine times in ten, but another choice of orbitals often changes a share by 10 to 60% of itself, and typically moves a centre by 0.1 eV, or by 0.3 for an early metal's d and 0.7 for a metal's p."}, "notes": ["Our DFT code projects the states on free atoms' orbitals, made orthogonal by Löwdin's method, and our own script averages over energy, so counts and shares are approximate.", "A shell's centre is the mean energy of the middle 80% of its filled states, over all its element's atoms, and its marks are the means around their 10% and 90% points. Its count includes its share of the bonds, so a formally empty shell has one too.", "What a shell has below the lowest energy that is counted, as in the 2s bands of N, O and F, is left out, so its count can be short.", "Energies are from the valence-band top, and states are counted down to −12 eV, or −17 for Ba 5p and In 5s. A shell may have gaps between its marks, so its centre is a mean and needn't be a level. Weight in a distant band can pull a mark far out, and the centre too.", "The shares of the highest filled and the lowest empty state are means over any states that are degenerate with them. Those within 0.3 eV can differ, since a flatter band nearby can outweigh that state.", "The empty d shell of Ba is projected on for the shares, and not for the counts.", "The d shells of Ba and La are wide enough to take in part of the neighbours' states, so their weight in the filled states can be too high.", "The f shell of La is empty in the free atom, so its count is mixed in from other states, and its weight in the filled states depends much on the projection.", "These states are calculated without spin–orbit coupling, which would split Ba 5p and In 5p.", "The remaining notes are on the crystal's structure and ground state.", "The gap in r²SCAN is typically 20 to 30% too narrow, by our tests."], "caution": "Some of these results are doubtful; see the notes after them.", "values": {"filled_shells": {"Ba 5p": {"electrons_per_atom": 5.9, "centre_eV": -10.63, "lower_mark_eV": -11.1, "upper_mark_eV": -9.8}, "La 5d": {"electrons_per_atom": 1.3, "centre_eV": -1.67, "lower_mark_eV": -4.6, "upper_mark_eV": -0.6}, "La 4f": {"electrons_per_atom": 0.3, "centre_eV": -0.78, "lower_mark_eV": -2.3, "upper_mark_eV": -0.2}, "In 5s": {"electrons_per_atom": 0.6, "centre_eV": -4.4, "lower_mark_eV": -5.5, "upper_mark_eV": -3.6}, "In 5p": {"electrons_per_atom": 0.8, "centre_eV": -2.44, "lower_mark_eV": -4.4, "upper_mark_eV": -1.3}, "O 2p": {"electrons_per_atom": 5.1, "centre_eV": -1.17, "lower_mark_eV": -2.9, "upper_mark_eV": -0.3}}, "shares_within_0.3_eV_of_the_valence_band_top_percent": {"O 2p": 88, "Ba 5d": 3, "La 4f": 2, "La 5d": 1, "the rest": 6}, "shares_within_0.3_eV_of_the_conduction_band_bottom_percent": {"In 5s": 28, "O 2p": 16, "Ba 5d": 6, "In 5p": 3, "La 5d": 3, "the rest": 43}, "shares_of_the_highest_filled_state_percent": {"O 2p": 90, "Ba 5d": 2, "La 4f": 1, "the rest": 7}, "shares_of_the_lowest_empty_state_percent": {"In 5s": 28, "O 2p": 13, "Ba 5d": 6, "La 5d": 3, "In 5p": 2, "the rest": 48}}, "structure": {"cell": {"a": 3.704, "b": 14.863, "c": 11.48}, "sites": [["Ba", "4a", 0, 0.1029, 0], ["Ba", "4a", 0, 0.1366, 0.3992], ["La", "4a", 0, 0.2174, 0.6815], ["In", "4a", 0, 0.4775, 0.2341], ["O", "4a", 0, 0.0491, 0.6519], ["O", "4a", 0, 0.2786, 0.043], ["O", "4a", 0, 0.3267, 0.3053], ["O", "4a", 0, 0.3774, 0.6946], ["O", "4a", 0, 0.4903, 0.91]], "relaxed_in": "r²SCAN", "starting_structure": "a calculated one from the Alexandria database"}, "ground_state": {"method": "r²SCAN", "program": "our DFT code", "energy_above_hull_meV_per_atom": 53, "magnetic_order": "none"}, "notes_on_the_results": {"notes": ["The highest energy at which Ba 5p holds most of the states is −10.11 eV, and the next band begins 4.95 eV above that.", "The rest of the states lies in shells that aren't named, such as most elements' outer s, or in no orbital, as between the atoms. At the conduction-band bottom it is so large that the named shells are a poor description. Most metals' empty p shells aren't projected on, so their neighbours' counts and shares take in part of that weight."]}, "run_times": {"this_property": ["Our DFT code, r²SCAN single point with density of states, 2 runs (18 atoms, 147 k-points, 1,280-point k-mesh for the density of states): 1.9 min each on 16 vCPUs (AMD EPYC).", "Of these, the runs added for the analysis of the shells (methods run: r²SCAN) used 30 vCPU-minutes.", "Of these, the runs added for the analysis of the band edges (methods run: r²SCAN) used 30 vCPU-minutes.", "A calculation may also rest on runs that weren't added for it."]}}